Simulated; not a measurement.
{"formula": "V5WMo4", "space_group": "P4/mmm", "property": "Bader charges", "method": {"name": "r²SCAN, with Bader's analysis of the density", "program": "our DFT code", "known_error": "In our tests on over 100 crystals, our DFT code's and VASP's mean charges of an element differed by 0.01 e in the median, and by about 0.3 e at most, in perchlorates, where our DFT code's match a calculation with all the electrons."}, "notes": ["Sites are numbered by element in the order of the structure's list, and are given only where an element's atoms differ by 0.05 e or more.", "A Bader charge is not an oxidation state: in a salt it's usually smaller, and in an alloy it also counts how the atoms share the space.", "Our own script averages the atoms' charges, and gives any maximum of the density on a bond between two like atoms of a non-metal or metalloid to those atoms.", "Electrons between the atoms, as in an electride, count as an atom's unless the density has a maximum there.", "The values leave out spin–orbit coupling."], "values": {"mean_charges_e": {"V": 0.66, "W": -0.78, "Mo": -0.63}, "charges_of_unlike_sites_e": {"V1": 0.64, "V2": 0.64, "V3": 0.69}, "mean_basin_volumes_Å3": {"V": 10.6, "W": 18.9, "Mo": 17.8}}, "structure": {"cell": {"a": 3.058, "c": 15.298}, "sites": [["V", "1a", 0, 0, 0], ["V", "2g", 0, 0, 0.1997], ["V", "2g", 0, 0, 0.3992], ["W", "1d", 0.5, 0.5, 0.5], ["Mo", "2h", 0.5, 0.5, 0.0999], ["Mo", "2h", 0.5, 0.5, 0.2998]], "relaxed_in": "r²SCAN", "starting_structure": "a calculated one from the Alexandria database"}, "ground_state": {"method": "r²SCAN", "program": "our DFT code", "energy_above_hull_meV_per_atom": 3, "magnetic_order": "none"}, "run_times": {"this_property": ["Our DFT code, r²SCAN single point with Bader charges (10 atoms, 676 k-points): 27 s on 4 vCPUs (AMD EPYC)."]}}